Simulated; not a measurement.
{"formula": "Ti2FeRh5", "space_group": "Pbam", "property": "relaxed structure and formation energy", "method": {"name": "r²SCAN", "program": "dft", "known_error": "On magnetic metals in our tests, it missed measured formation enthalpies by 0.08 eV per atom and volumes by 2% on average. Its competing phases and elements may have used any of our builds. Put on one zero, their energies agreed within 0.13 meV per atom in nine of ten, but about one magnetic run in fifty ended in another state."}, "notes": ["A learned potential took the relaxation's first steps, and DFT finished it. No distortion of lower symmetry was looked for, except any that an order of spins or orbitals brings, so the crystal may be unstable against one.", "The hull is built from a list of measured and predicted phases of these elements, in the same method. Most of those were relaxed by a learned potential and then loosely by DFT, which in a few left the potential's cell as it was.", "In our tests the cohesive energies of 22 transition metals missed by 0.4 eV per atom on average, and a compound carries its elements' errors in proportion.", "The states at the Fermi level are averaged over about 0.1 eV.", "A label such as Rh1 counts that element's sites, in the structure's order.", "The formation energy is relative to ω-Ti (lower in r²SCAN than its usual form), ferromagnetic bcc Fe and fcc Rh.", "Our list of phases has no other structure of this formula, so none was compared.", "r²SCAN puts the magnetic metals Cr, Fe and Co too low in energy beside many of their compounds, so one that has been made can seem unstable, most of all where that element is among its competing phases. In our tests, the formation energies of CoSb, Co₂P, Zr₂Co, HfCo₂, FeGe, FeSi and Cr₃Si lay about 0.1 to 0.2 eV per atom above measured ones, but those of Pt's alloys with Cr or Fe (CrPt₃, FePt, FePt₃ and Fe₃Pt) lay about as far below.", "r²SCAN can give a metal moments that are too large, or that the real one lacks, and can choose the wrong order."], "structure": {"cell": {"a": 5.341, "b": 10.526, "c": 3.961}, "sites": [["Ti", "4g", 0.1849, 0.3609, 0], ["Fe", "2b", 0, 0, 0.5], ["Rh", "2d", 0, 0.5, 0.5], ["Rh", "4g", 0.1983, 0.111, 0], ["Rh", "4h", 0.0651, 0.7571, 0.5]], "relaxed_in": "r²SCAN", "before_relaxation": {"source": "a calculated one from the Alexandria database", "space_group": "Pbam", "cell": {"a": 5.391, "b": 10.626, "c": 3.966}, "sites": [["Ti", "4g", 0.1928, 0.3622, 0], ["Fe", "2b", 0, 0, 0.5], ["Rh", "2d", 0, 0.5, 0.5], ["Rh", "4g", 0.2037, 0.1123, 0], ["Rh", "4h", 0.0568, 0.7564, 0.5]]}}, "values": {"formation_energy_eV_per_atom": -0.644, "energy_above_hull_meV_per_atom": 5, "cohesive_energy_eV_per_atom": 5.8, "band_gap_eV": 0.0, "states_at_fermi_level_per_eV_per_atom": 0.62, "unenhanced_sommerfeld_coefficient_mJ_per_K2_per_mol_of_atoms": 1.45, "density_g_per_cm3": 9.93, "volume_Å3_per_atom": 13.92, "magnetic_order": "antiferromagnetic", "kind_of_order_is_decided_in_this_method": true, "net_moment_μB_per_formula_unit": 0.0, "dimensions_of_bonding": 3, "is_polar": false, "nearest_neighbours_Å": {"Fe–Rh": 2.53, "Ti–Rh": 2.62}, "neighbours": {"Ti": "10 Rh at 2.62 to 2.76 Å and 2 Fe at 2.98 Å [cuboctahedron]", "Fe": "8 Rh (4 at 2.53, 2 at 2.58 and 2 at 2.67 Å) and 4 Ti at 2.98 Å [cuboctahedron]", "Rh1": "4 Ti at 2.65 Å, 2 Fe at 2.67 Å and 6 Rh (2 at 2.73 and 4 at 2.81 Å) [cuboctahedron]", "Rh2": "2 Fe at 2.53 Å, 4 Ti at 2.62 to 2.76 Å and 6 Rh (2 at 2.80 and 4 at 2.81 Å)", "Rh3": "1 Fe at 2.58 Å, 4 Ti (2 at 2.63 and 2 at 2.69 Å) and 7 Rh at 2.67 to 2.81 Å [cuboctahedron]"}, "shortest_distances_of_other_pairs_Å": {"Ti–Ti": 3.53, "Fe–Fe": 3.96}, "lowest_mixture_of_other_formulas": [{"formula": "TiRh2", "space_group": "Pnma", "share_of_atoms": 0.667, "formation_energy_eV_per_atom": -0.785, "structure_is_from": "OQMD"}, {"formula": "Fe9Rh7", "space_group": "Pm-3m", "share_of_atoms": 0.222, "formation_energy_eV_per_atom": -0.226, "structure_is_by_analogy": true}, {"formula": "TiRh3", "space_group": "Pm-3m", "share_of_atoms": 0.111, "formation_energy_eV_per_atom": -0.671, "structure_is_from": "the Materials Project"}], "energy_above_that_mixture_meV_per_atom": 5}, "run_times": {"relaxation_and_ground_state": ["The learned potential PET-OMat, first guess at the structure, which DFT may not use (16 atoms): 9 s on 4 vCPUs (AMD EPYC).", "r²SCAN single point, 2 runs (16 atoms): 17 s (48 k-points, spin-polarised) and 22 s (192 k-points, light settings) on 4 vCPUs.", "r²SCAN single point, 14 runs (spin-polarised): from 15 s (16 atoms, 192 k-points, light settings) to 2.2 min (32 atoms, 224 k-points) on 16 vCPUs (Intel Xeon), summing to 9.6 min.", "r²SCAN relaxation, 3 runs (spin-polarised): from 45 s (16 atoms, 180 k-points, 6 steps) to 64 s (32 atoms, 90 k-points, 5 steps) on 16 vCPUs (Intel Xeon), summing to 2.6 min.", "r²SCAN single point with band energies (32 atoms, 224 k-points, bands at 129 k-points, spin-polarised): 3.4 min on 16 vCPUs (Intel Xeon).", "Together these used 4.2 vCPU-hours."]}}